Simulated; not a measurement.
{"formula": "LaY5Al6", "space_group": "Immm", "property": "electric field gradients and quadrupole couplings", "method": {"name": "r²SCAN", "program": "dft", "known_error": "In our tests on 74 crystals, 83 quadrupole couplings of various elements lay typically 10% from the measured ones, and within 25% four times in five, though small ones can be far off."}, "notes": ["The gradients are for atoms at rest. Vzz is the tensor's principal value of largest size. A coupling is the size of eQVzz/h, for the isotope's tabulated quadrupole moment Q (Stone, IAEA, INDC(NDS)-0833, 2021). A site's number counts its element's sites in the structure's order."], "caution": "Some of these results are doubtful; see the notes after them.", "values": {"sites": {"La": {"Vzz_1e21_V_per_m2": 1.72, "asymmetry": 0.68, "isotope": "139La", "quadrupole_coupling_size_MHz": 8.57, "highest_NQR_line_MHz": 1.75}, "Y1": {"Vzz_1e21_V_per_m2": 2.72, "asymmetry": 0.88}, "Y2": {"Vzz_1e21_V_per_m2": -0.62, "asymmetry": 0.49}, "Y3": {"Vzz_1e21_V_per_m2": 1.48, "asymmetry": 0.79}, "Al1": {"Vzz_1e21_V_per_m2": -0.18, "asymmetry": 0.1, "Vzz_axis": "along b (towards a neighbouring Al)", "isotope": "27Al", "quadrupole_coupling_size_MHz": 0.629, "highest_NQR_line_MHz": 0.188}, "Al2": {"Vzz_1e21_V_per_m2": 0.08, "asymmetry": 0.47, "Vzz_axis": "at 76° to its shortest bond (to Y)", "isotope": "27Al", "quadrupole_coupling_size_MHz": 0.289, "highest_NQR_line_MHz": 0.083}}}, "structure": {"cell": {"a": 5.166, "b": 7.207, "c": 15.497}, "sites": [["La", "2a", 0, 0, 0], ["Y", "2d", 0.5, 0, 0.5], ["Y", "4i", 0, 0, 0.3302], ["Y", "4j", 0.5, 0, 0.1599], ["Al", "4h", 0, 0.2279, 0.5], ["Al", "8l", 0, 0.2608, 0.1717]], "relaxed_in": "r²SCAN", "starting_structure": "a calculated one from the Alexandria database"}, "ground_state": {"method": "r²SCAN", "program": "dft", "energy_above_hull_meV_per_atom": 54, "magnetic_order": "none"}, "notes_on_the_results": {"notes": ["At Al2, a coarser mesh of k-points changes the gradient by 10%.", "By Löwdin's projections, Al1's p orbital along the axis of Vzz holds 0.75 electrons, and the two across it 0.75 each on average; Al2's p orbital along the axis of Vzz holds 0.75 electrons, and the two across it 0.76 each on average. These counts move charge from anions to cations, so they compare only between sites with like neighbours, and to about 0.03 electron. In our tests an imbalance of under 0.2 electron followed the gradient poorly.", "At La, Y1, Y2 and Y3, a coarser mesh of k-points may change the gradient by up to a quarter, or by 0.04 × 10²¹ V/m² where it is small.", "Where the asymmetry is near 1, Vzz's sign and axis say little."]}, "run_times": {"this_property": ["r²SCAN single point with electric field gradients, 2 runs (12 atoms): 9 s (320 k-points) and 13 s (648 k-points) on 16 vCPUs (AMD EPYC).", "r²SCAN single point (12 atoms, 320 k-points): 11 s on 16 vCPUs (AMD EPYC).", "Together these used 8.8 vCPU-minutes."]}}